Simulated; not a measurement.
{"formula": "BaLaRu2Ge2", "space_group": "P4mm", "property": "optical response and colour of a metal", "method": {"name": "r²SCAN", "program": "dft", "known_error": "In our tests on 21 metals, its reflectance near 633 nm missed the measured one by 4 percentage points in the median, but by 19 to 28 in copper, TiN and AuAl₂, and in an earlier test by 38 in VN."}, "notes": ["The spectrum is that of independent particles, without local fields or spin–orbit coupling. The free electrons' damping isn't calculated, but taken as 0.1 eV. The transitions between bands are smeared by 0.1 eV, and their lifetimes, which would smooth peaks and dips, are left out.", "A reflectance is a flat surface's at normal incidence, and the colour is that of its mirror reflection in daylight. They and ε are means over polarisations. The film is free-standing and has that mean ε, and the sunlight is AM1.5G. The sphere is far smaller than the wavelength, and a value for a range is a mean over photon energy. The dip is the lowest clear local minimum from 390 to 750 nm, and its place is only rough.", "r²SCAN misplaces the f levels of La, so the transitions from or to them are unreliable.", "The lowest plasmon is taken as the first energy at which ε₁ rises through zero with an ε₂ under 2, or under 5 if that zero is sharp. The strongest peak of energy loss can lie far higher. Over 8 eV ε₁ often grazes zero, so the plasmon can be many eV wide, and another zero could have counted. Its energy hasn't been tested against measurement."], "values": {"unscreened_plasma_energy_of_free_electrons_eV": 2.32, "polarisation_of_plasmon_and_onset": "none, as they are those of the mean ε", "lowest_plasmon_eV": 12.08, "interband_onset_eV": null, "reflectance_percent": {"450 nm": 38, "550 nm": 42, "633 nm": 44, "650 nm": 44}, "permittivity_at_633_nm": {"ε1": 6.3, "ε2": 15}, "dip_in_reflectance": {"wavelength_nm": 440, "reflectance_percent": 38}, "interband_ε2": {"0.5 eV": 21, "0.75 eV": 14, "1 eV": 21, "1.25 eV": 24, "1.5 eV": 20, "2 eV": 15, "3 eV": 15, "5 eV": 7.2}, "colour_CIELAB": {"L*": 72, "a*": -1, "b*": 4, "C*": 4}, "sunlight_absorbed_by_an_opaque_piece_percent": 53, "daylight_through_a_10_nm_film_percent": 30, "width_of_hyperbolic_range_eV": 0.0, "absorption_of_a_small_sphere_in_water_um2_per_um3": {"400 to 700 nm": 14, "700 to 1350 nm": 5.8}, "mean_interband_ε2_from_800_to_2500_nm": 20}, "structure": {"cell": {"a": 4.351, "c": 7.875}, "sites": [["Ba", "1a", 0, 0, 0], ["La", "1b", 0.5, 0.5, 0.4004], ["Ru", "2c", 0.5, 0, 0.6625], ["Ge", "1a", 0, 0, 0.5074], ["Ge", "1b", 0.5, 0.5, 0.8185]], "relaxed_in": "r²SCAN", "starting_structure": "a calculated one from the Open Quantum Materials Database"}, "ground_state": {"method": "r²SCAN", "program": "dft", "energy_above_hull_meV_per_atom": 40, "magnetic_order": "none"}, "notes_on_the_results": {"notes": ["The free electrons' plasma energy is 2.32 eV (2.3 across c and 2.4 along c). The mean ε₁ first rises through zero at 0.48 eV, but with an ε₂ of 26 that is too damped to count as a plasmon. The lowest zero that is sharp, or has little loss, is the plasmon at 12.08 eV.", "Up to 8 eV, the mean ε₂ of the transitions between bands has a local peak of 27 at 1.2 eV. It is already over 1 at 0.3 eV, the lowest energy that is looked at, so no onset is given. A clear window, in which it stays under 1 just above the plasmon, is looked for only where the plasmon lies under 5 eV.", "At 633 nm, depending on the polarisation, it reflects 45% across c and 42% along c, a contrast of 3 points.", "Between 0.5 and 5 eV, a small sphere of it in water absorbs with its most prominent peak at 2.68 eV, where its cross-section for each volume is 20 μm² per μm³ and ε is 2.8 + 8.2i for the polarisation that absorbs most. By 5 eV that cross-section has risen further, to 60. The sphere's plasmon needs ε₁ near −3.5 and a small ε₂.", "From 3.05 eV to 4.75 eV, ε₁ is negative for one polarisation and positive for another, and that is the widest of several such stretches. But to count as hyperbolic it has to be larger in size than ε₂ in both, and no such range is 0.05 eV wide. Within that stretch it comes nearest at 4.18 eV, where ε is −2.4 + 6.0i across c and 3.7 + 9.6i along c."]}, "run_times": {"this_property": ["r²SCAN single point with independent-particle optics (6 atoms, 384 k-points, 192-point k-mesh for the optics, 111 bands, k·p interpolation between the k-points): 67 s on 4 vCPUs (AMD EPYC)."]}}